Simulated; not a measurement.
{"formula": "La3Ti2N6", "space_group": "I4/mmm", "property": "plasma frequency and Fermi velocity", "method": {"name": "r²SCAN", "program": "The DFT code and BoltzTraP2 26.3.1", "known_error": "In our tests on 28 metals, its plasma frequencies missed the measured ones by 13% in the median and were mostly too high, most of all in the magnets Fe and FeSn, at 1.7 and 2.6 times the measured."}, "notes": ["BoltzTraP2 interpolated the bands from 302 irreducible k-points. The sums over the Fermi surface are at 300 K, without spin–orbit coupling. The plasma frequency is Drude's, unscreened. All electrons are taken to have one mean free path λ, which isn't calculated. Correlations that make electrons heavier are left out."], "caution": "Some of these results are doubtful; see the notes after them.", "values": {"plasma_frequency_eV": 2.3, "rms_fermi_velocity_1e5_m_per_s": 3.58, "resistivity_times_mean_free_path_1e-16_ohm_m2": 35.5, "lowest_plasma_frequency_eV": 0.16, "highest_plasma_frequency_eV": 2.81, "resistivity_times_mean_free_path_along_best_axis_1e-16_ohm_m2": 23.7, "resistivity_times_mean_free_path_along_worst_axis_1e-16_ohm_m2": null}, "structure": {"cell": {"a": 3.956, "c": 20.449}, "sites": [["La", "2a", 0, 0, 0], ["La", "4e", 0, 0, 0.1822], ["Ti", "4e", 0, 0, 0.3963], ["N", "4e", 0, 0, 0.3038], ["N", "8g", 0, 0.5, 0.0839]], "relaxed_in": "r²SCAN", "starting_structure": "a calculated one, made by putting other elements into a structure from the Materials Project or the Crystallography Open Database and relaxing it with the learned potential PET-OMat"}, "ground_state": {"method": "r²SCAN", "program": "dft", "energy_above_hull_meV_per_atom": 0, "magnetic_order": "none"}, "notes_on_the_results": {"notes": ["The plasma frequency is 2.81 eV in the ab plane and 0.16 along c, with a root mean square of 2.30. On their own k-mesh, these sums have 0.23 states per eV and atom at the Fermi level.", "The resistivity times λ is 23.7 × 10⁻¹⁶ Ω m² in the ab plane and 4100 along c, with a harmonic mean of 35.5. A product of over 999 isn't given as a value, since it is only rough, and the k-mesh's noise can make it far too low.", "A plasma frequency under 0.2 eV may be mostly the k-mesh's noise."]}, "run_times": {"this_property": ["r²SCAN single point with band energies (11 atoms, 288 k-points, bands at 65 k-points): 19 s on 4 vCPUs (AMD EPYC).", "r²SCAN single point with band energies, 4 runs (11 atoms, 288 k-points): from 9 s (bands at 157 k-points) to 17 s (bands at 320 k-points) on 16 vCPUs (AMD EPYC), summing to 55 s.", "BoltzTraP2, band interpolation and Boltzmann transport, 3 runs (11 atoms, 4 bands): from 3 s (65 irreducible k-points) to 3 s (302 irreducible k-points) on 4 vCPUs (AMD EPYC), summing to 9 s.", "Together these used 17 vCPU-minutes."]}}